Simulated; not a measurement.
{"material": "amorphous SiO₂/largely crystalline HfO₂ with an oxide layer of 75% U and 25% Yb", "family": "dipole layers between amorphous silica and largely crystalline hafnia", "design": {"dopant": "U", "codopant": "Yb", "share": 25}, "added_cations_1e14_per_cm2": {"U": 5.44, "Yb": 1.81}, "method": "Learned potentials made this structure. NEP89 quenched the two films, and PET-MAD relaxed them, and then, with every mass set to 25 u, melted the middle of the stack at 5000 K, held it at 3200 K for 4.5 ps, cooled it to 1400 K in 9 ps and then to 100 K, and relaxed it. r²SCAN in VASP at 420 eV (PAW, Γ point, dipole correction) then relaxed it for up to 12 steps, towards 0.12 eV/Å. Atoms tagged 0 stayed where the potentials put them, and those tagged 2 moved as one body. A threshold shift is the vacuum step of a blank, which is the same stack with a layer of HfO₂, less this stack's. The learned potential is poor for open 4f shells, so it melted Lu in place of Yb, and only the DFT relaxation tells the two apart. There Yb is trivalent, with its 4f electrons held in the core, so their levels are left out of the gap. Our DFT code has no PAW file of Eu, Gd or Yb with 4f in the core, so VASP calculated these cells. The undoped ones are our DFT code's.", "check_against_measurements": "This method missed its check: for six elements, differences between mean shifts were 0.32 V off, where 0.25 was allowed and predicting no change gives 0.44. That supports a large change's direction, and not its size. The other quantities are unchecked. No measured shift was compared for U. No measured shift was compared for Yb.", "limits": "There is no silicon channel, gate metal or fixed charge, and the layer was put at the interface by hand. The potentials have no explicit long-range electrostatics. PET-MAD's energies favour large dipoles more than r²SCAN's do, so it probably exaggerates differences between layers. The slab's free faces can set its gap. The melt's height is fixed by an assumed volume for each oxide, which the added thickness mostly repeats.", "note": "This is one small glass. Its step scatters from glass to glass by 0.6 to 1.2 V, depending on the layer, so only the mean of many is a prediction. A state's shares are of its weight inside VASP's PAW spheres, and another division would give other shares.", "zero_of_the_shifts": "The blank only adds HfO₂ to HfO₂, which should shift nothing, yet its vacuum step lies 0.26 ± 0.05 V from that of the stack with no layer, for an unknown cause. So the zero of these shifts is unsure by about that much, and those from the blank were mostly more negative than the measured ones. This layer's mean shift is negative from the blank and positive from the stack with no layer, so the calculation doesn't show which way it moves a threshold.", "threshold_shift_of_all_cells_V": {"mean": -0.079, "standard_error": 0.065, "cells": 127, "mean_from_the_stack_with_no_layer": 0.186}, "r2SCAN": {"vacuum_step_hafnia_less_silica_eV": -1.804, "slab_gap_eV": 1.199, "highest_filled_state_shares": {"Si": 0.0, "O": 0.74, "Hf": 0.01, "U": 0.22, "Yb": 0.03}, "lowest_empty_state_shares": {"Si": 0.0, "O": 0.02, "Hf": 0.0, "U": 0.98, "Yb": 0.0}, "threshold_shift_V": 0.026, "largest_force_left_eV_per_angstrom": 0.433, "dopants": {"U": {"effective_coordination_number": 4.53, "oxygen_bond_angstrom": 2.03, "share_of_its_oxygens_on_Si": 0.26, "share_of_its_oxygens_on_Hf": 0.41}, "Yb": {"effective_coordination_number": 5.6, "oxygen_bond_angstrom": 2.211, "share_of_its_oxygens_on_Si": 0.46, "share_of_its_oxygens_on_Hf": 0.38}}, "Si_O_Si_bridges": 41, "oxygens_on_one_Si": 13, "O_O_bonds": 0}, "structure_from_the_learned_potentials": {"cell_angstrom": [10.5, 10.5, 30.0], "elements": "Si O O Si O O O O O O O O O O Si O O O O Si O Si O Si O O O Si O O Si O Si Si O O O O O Si O O Si Si Si Si Si O O O O O O Si Si O O O Si Si Si Si O O O O O O Si Si O O O O O Hf O O Hf Hf O O O Hf Hf O Hf O Hf O O Hf O O O O O O O O O O Hf Hf O Hf O Hf Hf Hf O O Hf O O O O O O O O Hf O O O O O O Hf O O Hf O Hf Hf O Hf O Hf Hf Hf O O O U O U O Yb O U O O O O O O U O O O Yb O U O O O O O U O O O", "tags": "01100000110010110111111101010010011001101110101111100110110000110000011012222112121222122211122222122121112111112111221112112121122211112221212211111111111111111111111111111", "positions_angstrom": [[5.218, 5.362, 7.832], [0.287, 0.452, 10.888], [6.935, 3.336, 9.77], [4.324, 3.213, 5.943], [1.137, 1.319, 5.759], [6.629, 0.207, 5.961], [0.399, 10.289, 7.913], [4.559, 6.758, 7.273], [2.783, 0.84, 8.812], [3.208, 1.255, 12.446], [2.836, 3.386, 5.301], [2.194, 7.564, 6.489], [0.612, 8.024, 9.864], [7.838, 1.337, 8.079], [2.026, 2.199, 9.029], [0.797, 5.341, 9.404], [4.456, 1.588, 6.072], [9.037, 9.512, 9.408], [0.428, 2.856, 17.512], [9.164, 9.84, 13.481], [5.192, 5.174, 9.433], [3.964, 10.248, 9.084], [4.477, 10.418, 10.584], [6.577, 0.961, 13.906], [0.028, 6.51, 5.34], [3.09, 0.164, 16.093], [10.154, 7.907, 7.494], [0.151, 6.528, 10.403], [5.563, 3.87, 5.067], [4.366, 4.037, 7.366], [4.528, 1.254, 11.587], [4.326, 9.26, 6.12], [7.028, 4.199, 5.769], [9.778, 4.882, 8.934], [9.106, 6.03, 9.916], [3.38, 8.829, 8.485], [7.637, 2.713, 5.977], [4.175, 6.489, 13.205], [6.682, 2.383, 14.678], [1.472, 2.885, 6.038], [5.72, 4.67, 11.876], [8.832, 9.505, 11.946], [5.411, 5.4, 13.28], [0.607, 7.782, 6.171], [3.27, 7.056, 14.412], [0.201, 0.11, 6.292], [9.283, 10.464, 10.715], [8.124, 0.489, 13.897], [1.651, 2.806, 10.375], [9.062, 8.517, 14.397], [8.77, 2.106, 19.248], [1.792, 2.91, 7.629], [9.182, 0.542, 5.98], [5.593, 3.932, 10.452], [8.109, 2.309, 9.374], [9.522, 5.233, 7.39], [5.919, 1.163, 12.432], [1.718, 6.543, 14.543], [10.381, 8.952, 8.726], [7.81, 1.194, 6.477], [5.103, 0.162, 6.513], [3.623, 8.076, 7.06], [9.39, 3.306, 9.113], [8.327, 1.282, 10.587], [5.194, 0.178, 8.121], [0.514, 9.245, 5.456], [6.644, 5.122, 7.064], [0.252, 3.848, 5.564], [9.777, 5.136, 5.803], [5.651, 3.318, 15.497], [0.353, 6.336, 11.964], [8.309, 4.967, 5.081], [1.634, 4.365, 15.81], [5.43, 8.499, 23.108], [5.431, 5.78, 22.924], [1.933, 7.035, 24.506], [1.932, 5.781, 22.924], [0.594, 0.285, 16.415], [8.894, 5.981, 20.781], [5.428, 1.779, 24.497], [7.202, 9.899, 21.278], [3.678, 0.486, 24.862], [3.687, 9.855, 21.247], [7.179, 9.617, 23.394], [0.18, 4.372, 23.412], [1.927, 3.254, 23.115], [3.753, 8.579, 19.475], [7.176, 2.927, 24.931], [8.926, 1.779, 24.5], [8.929, 3.258, 23.119], [4.51, 2.287, 16.095], [3.827, 3.45, 19.37], [7.199, 4.642, 21.277], [7.178, 8.181, 24.928], [1.923, 0.531, 22.911], [8.933, 5.786, 22.93], [8.926, 0.532, 22.911], [1.931, 8.501, 23.108], [3.692, 7.161, 21.039], [0.177, 2.926, 24.933], [5.428, 0.528, 22.91], [0.402, 1.855, 20.547], [3.679, 4.369, 23.404], [1.885, 0.48, 20.796], [0.32, 7.21, 20.449], [5.444, 6.062, 20.851], [3.681, 8.183, 24.926], [2.0, 5.874, 20.757], [8.107, 6.863, 14.941], [10.449, 3.397, 19.322], [7.126, 1.905, 21.124], [2.798, 1.974, 18.208], [5.43, 7.033, 24.507], [6.72, 6.221, 13.744], [3.733, 4.611, 21.18], [8.872, 9.773, 19.342], [7.176, 0.485, 24.867], [3.683, 5.738, 24.879], [7.139, 7.091, 16.562], [8.629, 7.26, 19.152], [5.439, 9.908, 19.41], [3.68, 9.618, 23.39], [0.122, 4.746, 21.242], [3.502, 1.864, 20.751], [7.18, 5.738, 24.884], [0.143, 9.953, 21.318], [8.93, 8.504, 23.116], [8.795, 4.62, 19.298], [7.167, 3.291, 19.662], [5.43, 3.254, 23.112], [0.188, 5.739, 24.887], [1.926, 1.779, 24.498], [7.174, 7.204, 21.161], [5.344, 0.846, 20.807], [7.156, 8.633, 19.692], [6.359, 4.19, 16.638], [0.181, 9.62, 23.392], [0.175, 0.485, 24.867], [8.932, 7.036, 24.512], [8.972, 0.703, 20.757], [7.179, 4.372, 23.409], [4.307, 8.836, 17.453], [3.677, 2.927, 24.928], [0.184, 8.182, 24.926], [0.61, 4.846, 13.602], [9.568, 5.508, 14.698], [1.31, 9.434, 15.33], [3.894, 6.591, 15.866], [5.53, 6.015, 17.286], [9.764, 8.654, 17.084], [5.005, 0.101, 16.75], [1.587, 2.08, 14.649], [1.931, 9.588, 19.291], [6.749, 0.229, 17.22], [4.956, 4.313, 14.397], [3.61, 4.575, 17.566], [0.239, 10.335, 13.673], [2.086, 2.214, 16.419], [0.268, 6.163, 17.745], [5.486, 2.188, 19.173], [4.623, 2.625, 10.618], [1.208, 1.791, 12.248], [1.722, 8.147, 16.787], [10.464, 8.266, 18.707], [2.132, 4.172, 12.831], [1.855, 4.35, 19.4], [10.184, 3.282, 12.893], [2.928, 8.656, 14.282], [5.557, 4.734, 19.296], [2.066, 5.845, 17.065], [2.55, 6.886, 18.895], [5.665, 10.41, 14.737], [5.543, 7.331, 19.194]]}, "structure_after_r2SCAN": {"cell_angstrom": [10.5, 10.5, 30.0], "elements": "Si O O Si O O O O O O O O O O Si O O O O Si O Si O Si O O O Si O O Si O Si Si O O O O O Si O O Si Si Si Si Si O O O O O O Si Si O O O Si Si Si Si O O O O O O Si Si O O O O O Hf O O Hf Hf O O O Hf Hf O Hf O Hf O O Hf O O O O O O O O O O Hf Hf O Hf O Hf Hf Hf O O Hf O O O O O O O O Hf O O O O O O Hf O O Hf O Hf Hf O Hf O Hf Hf Hf O O O U O U O Yb O U O O O O O O U O O O Yb O U O O O O O U O O O", "tags": "01100000110010110111111101010010011001101110101111100110110000110000011012222112121222122211122222122121112111112111221112112121122211112221212211111111111111111111111111111", "positions_angstrom": [[5.218, 5.362, 7.832], [0.238, 0.416, 10.816], [6.908, 3.338, 9.825], [4.324, 3.213, 5.943], [1.137, 1.319, 5.759], [6.629, 0.207, 5.961], [0.399, 10.289, 7.913], [4.559, 6.758, 7.273], [2.799, 0.836, 8.827], [3.142, 1.243, 12.42], [2.836, 3.386, 5.301], [2.194, 7.564, 6.489], [0.61, 8.041, 9.871], [7.838, 1.337, 8.079], [2.03, 2.188, 9.01], [0.794, 5.346, 9.407], [4.456, 1.588, 6.072], [8.994, 9.476, 9.362], [0.11, 2.95, 17.383], [9.082, 9.859, 13.398], [5.187, 5.166, 9.453], [3.977, 10.234, 9.087], [4.481, 10.399, 10.6], [6.517, 1.013, 13.936], [0.028, 6.51, 5.34], [2.812, 0.309, 15.861], [10.154, 7.907, 7.494], [0.15, 6.545, 10.382], [5.563, 3.87, 5.067], [4.366, 4.037, 7.366], [4.475, 1.246, 11.577], [4.326, 9.26, 6.12], [7.028, 4.199, 5.769], [9.768, 4.89, 8.934], [9.106, 6.045, 9.921], [3.38, 8.829, 8.485], [7.637, 2.713, 5.977], [4.053, 6.41, 13.301], [6.7, 2.403, 14.762], [1.472, 2.885, 6.038], [5.571, 4.563, 11.983], [8.732, 9.525, 11.885], [5.384, 5.447, 13.321], [0.607, 7.782, 6.171], [3.101, 7.102, 14.401], [0.201, 0.11, 6.292], [9.225, 10.457, 10.639], [8.015, 0.426, 13.931], [1.614, 2.801, 10.34], [9.151, 8.527, 14.31], [8.426, 2.298, 19.02], [1.792, 2.91, 7.629], [9.182, 0.542, 5.98], [5.545, 3.919, 10.479], [8.077, 2.323, 9.371], [9.522, 5.233, 7.39], [5.842, 1.211, 12.489], [1.557, 6.566, 14.584], [10.381, 8.952, 8.726], [7.81, 1.194, 6.477], [5.103, 0.162, 6.513], [3.623, 8.076, 7.06], [9.354, 3.326, 9.131], [8.282, 1.277, 10.575], [5.194, 0.178, 8.121], [0.514, 9.245, 5.456], [6.644, 5.122, 7.064], [0.252, 3.848, 5.564], [9.777, 5.136, 5.803], [5.697, 3.285, 15.664], [0.355, 6.37, 11.956], [8.309, 4.967, 5.081], [1.348, 4.371, 15.694], [5.041, 8.688, 22.862], [5.043, 5.968, 22.678], [1.545, 7.223, 24.259], [1.544, 5.969, 22.678], [0.355, 0.38, 16.302], [8.478, 6.19, 20.548], [5.039, 1.968, 24.251], [6.796, 10.094, 20.952], [3.29, 0.674, 24.616], [3.256, 10.019, 21.046], [6.79, 9.805, 23.148], [-0.208, 4.56, 23.165], [1.539, 3.443, 22.869], [3.341, 8.71, 19.356], [6.788, 3.115, 24.685], [8.538, 1.968, 24.254], [8.541, 3.446, 22.872], [4.492, 2.269, 16.12], [3.441, 3.564, 19.244], [6.825, 4.836, 21.024], [6.79, 8.369, 24.682], [1.535, 0.719, 22.664], [8.545, 5.974, 22.684], [8.538, 0.721, 22.665], [1.543, 8.69, 22.861], [3.333, 7.322, 20.857], [-0.211, 3.114, 24.687], [5.04, 0.717, 22.664], [0.016, 2.051, 20.38], [3.291, 4.558, 23.158], [1.503, 0.671, 20.582], [-0.082, 7.337, 20.255], [5.117, 6.268, 20.628], [3.293, 8.371, 24.68], [1.615, 6.023, 20.557], [8.036, 6.902, 14.764], [10.054, 3.578, 19.161], [6.767, 2.096, 20.826], [2.448, 2.008, 18.129], [5.042, 7.221, 24.26], [6.673, 6.393, 13.495], [3.305, 4.779, 20.974], [8.584, 9.967, 19.124], [6.788, 0.673, 24.62], [3.295, 5.926, 24.633], [6.998, 6.856, 16.341], [8.286, 7.485, 18.889], [4.915, 10.107, 19.217], [3.292, 9.806, 23.144], [-0.245, 4.902, 21.001], [3.144, 2.044, 20.629], [6.792, 5.926, 24.638], [-0.221, 10.142, 21.092], [8.542, 8.692, 22.87], [8.438, 4.831, 19.068], [6.794, 3.485, 19.309], [5.042, 3.442, 22.866], [-0.201, 5.927, 24.641], [1.538, 1.968, 24.252], [6.797, 7.406, 20.832], [4.999, 1.038, 20.612], [6.766, 8.906, 19.263], [6.326, 3.982, 16.988], [-0.207, 9.808, 23.146], [-0.213, 0.673, 24.621], [8.544, 7.224, 24.266], [8.59, 0.896, 20.526], [6.791, 4.56, 23.163], [3.821, 8.996, 17.298], [3.289, 3.115, 24.682], [-0.204, 8.37, 24.68], [0.475, 4.819, 13.49], [9.333, 5.455, 14.516], [1.094, 9.494, 15.187], [3.68, 6.743, 15.903], [5.326, 5.981, 17.141], [9.454, 8.824, 16.866], [4.748, 0.079, 16.71], [1.3, 2.116, 14.519], [1.545, 9.726, 19.104], [6.456, -0.684, 17.313], [5.209, 4.549, 14.712], [3.35, 4.622, 17.376], [0.136, 10.441, 13.552], [1.724, 2.236, 16.322], [-0.052, 6.302, 17.441], [5.082, 2.333, 18.987], [4.589, 2.593, 10.593], [1.144, 1.796, 12.166], [1.413, 8.322, 16.686], [10.117, 8.448, 18.525], [2.047, 4.11, 12.818], [1.485, 4.531, 19.135], [10.075, 3.304, 12.673], [2.761, 8.688, 14.181], [5.139, 4.889, 19.148], [1.774, 5.887, 16.952], [2.149, 7.03, 18.741], [5.582, 10.501, 14.824], [5.151, 7.495, 18.902]]}, "run_times": ["melt and quench of 2 cells with the learned potential PET-MAD, 64 runs (173 atoms): 2,969 to 5,810 s each on 4 vCPUs (AMD EPYC, Intel Xeon).", "r²SCAN relaxation in VASP, 127 runs (173 atoms): 1,730 to 6,597 s each on 16 vCPUs (AMD EPYC, Intel Xeon).", "HSE06 single point in VASP, 4 runs (173 atoms): 1,782 to 3,195 s each on 16 vCPUs (AMD EPYC, Intel Xeon).", "r²SCAN relaxation in VASP, with no result as it passed its time limit: 24,004 s on 16 vCPUs (Intel Xeon)."]}